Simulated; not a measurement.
{"formula": "CuZn2(AsO4)2", "space_group": "P-1", "property": "lattice thermal conductivity", "of": {"temperature_K": 300}, "method": {"name": "the phonons' Boltzmann equation with three-phonon, four-phonon and isotope scattering but none by spins, and wave-like tunnelling between branches, on forces from r²SCAN", "program": "The DFT code, phono3py 4.13 and FourPhonon 1.3, with our own scripts for the force constants", "known_error": "In our test of r²SCAN near 300 K on 44 crystals that are bonded in three dimensions, it lay typically 13% above single crystals' measured values and 50% above polycrystals', and one in ten was off by a factor of 2. None of those was a metal or a magnet, or held hydrogen."}, "notes": ["The conductivity is a mean over directions, for the perfect lattice as it is at 0 K, whether or not that survives to this temperature.", "The force constants were fitted to the forces in 70 randomly displaced supercells, with Born charges found by perturbation theory with PBEsol+U, on the crystal as relaxed in that, with a U of 7 eV on Cu.", "The forces are those of the antiferromagnetic state that was calculated, at 0 K. Heat that the spins carry is left out, and so is their scattering of phonons. That scattering would lower the lattice's part, above all where the spins are disordered. In our test at 300 K, MnF₂, MnO and MnTe, and NiO and Fe₂O₃ with a U, came out at 0.7 to 1.4 times their measured conductivities, but Cr₂O₃ at 3.4 times.", "The strongest bonds set the cubic forces' share, which says little of a loosely held atom.", "The carriers' medians are weighted by the heat that each mode carries, and that of the free path needn't be the product of the other two. These medians follow whichever modes still carry the heat, so more scattering can raise them.", "The carriers' speed along a direction is only its part that way, and the figures that name no direction are of the mean.", "Branches are counted from the lowest at each wavevector.", "The phonons' mesh has 693 wavevectors, and a listed mode's share of the heat is that of all its equivalent wavevectors together. The modes nearest Γ also stand for the longer waves that the mesh misses, so their shares, and those of the lowest frequencies, depend on the mesh.", "Tunnelling between branches is in the conductivity, and is left out of the shares of the heat and of the medians.", "The grains' walls are taken to scatter every phonon. The values by axis within one grain have the bulk crystal's tunnelling.", "An element's sites are numbered in the order in which the structure lists them.", "The heat capacity and the diffusivity too are the vibrations' alone.", "Wavevectors q are in the reciprocal axes of the conventional cell.", "The remaining notes are on the crystal's structure and ground state.", "r²SCAN can choose the wrong magnetic order, or give one to a crystal that really has none."], "caution": "The crystal's structure or ground state is in some doubt; see the notes after the results.", "structure": {"cell": {"a": 5.072, "b": 5.303, "c": 6.69, "alpha": 69.7, "beta": 86.91, "gamma": 67.95}, "sites": [["Cu", "1a", 0, 0, 0], ["Zn", "2i", 0.2707, 0.2364, 0.3132], ["As", "2i", 0.3639, 0.3602, 0.7752], ["O", "2i", 0.1319, 0.6985, 0.6521], ["O", "2i", 0.2329, 0.2073, 0.0068], ["O", "2i", 0.3164, 0.6284, 0.1666], ["O", "2i", 0.4096, 0.1543, 0.6215]], "relaxed_in": "r²SCAN", "starting_structure": "a measured one from the Crystallography Open Database"}, "values": {"conductivity_W_per_m_K": 5.8, "conductivity_by_axis_W_per_m_K": {"a": 7.3, "b": 6.0, "c": 4.5}, "principal_conductivities_W_per_m_K": [3.7, 6.0, 7.6], "isotopically_pure_conductivity_W_per_m_K": 5.8, "conductivity_in_100_nm_grains_W_per_m_K": 3.9, "conductivity_by_axis_within_one_100_nm_grain_W_per_m_K": {"a": 4.9, "b": 3.9, "c": 3.2}, "frequency_below_which_heat_is_carried_in_100_nm_grains_cm-1": {"50%": 73, "90%": 195}, "percent_of_heat_by_the_lowest_three_branches_in_100_nm_grains": 68, "lattice_thermal_diffusivity_mm2_per_s": 2.3, "isochoric_heat_capacity_MJ_per_m3_K": 2.56, "heat_carriers": {"median_free_path_nm": 36, "median_speed_km_per_s": 2.7, "median_lifetime_ps": 11, "percent_of_heat_capacity_that_carries_half_the_heat": 0.89}, "heat_carriers_along_the_best_direction": {"median_speed_km_per_s": 2.1, "median_lifetime_ps": 10, "percent_of_heat_capacity_that_carries_half_the_heat": 0.59}, "heat_carriers_along_the_worst_direction": {"median_speed_km_per_s": 1.5, "median_lifetime_ps": 11, "percent_of_heat_capacity_that_carries_half_the_heat": 0.67}, "frequency_below_which_heat_is_carried_cm-1": {"50%": 58, "90%": 158}, "percent_of_heat_by_frequency_cm-1": {"0 to 25": 13, "25 to 50": 29, "50 to 75": 23, "75 to 100": 12, "100 to 125": 6, "125 to 150": 4, "150 to 175": 3, "175 to 200": 2, "200 to 225": 2, "over 225": 5}, "percent_of_heat_by_branch": {"1": 26, "2": 28, "3": 23, "4": 4, "5": 2, "6": 2, "7 to 39": 14}, "modes_that_carry_the_most_heat": [{"branch": 3, "at": "q = (1/11, 0, 0)", "equivalent_wavevectors": 2, "frequency_cm-1": 42, "speed_km_per_s": 6.5, "lifetime_ps": 30, "percent_of_heat": 2.8}, {"branch": 2, "at": "q = (1/11, 0, 0)", "equivalent_wavevectors": 2, "frequency_cm-1": 20, "speed_km_per_s": 3.2, "lifetime_ps": 100, "percent_of_heat": 2.3}, {"branch": 3, "at": "q = (1/11, 1/9, 0)", "equivalent_wavevectors": 2, "frequency_cm-1": 44, "speed_km_per_s": 5.4, "lifetime_ps": 29, "percent_of_heat": 2.2}, {"branch": 2, "at": "q = (0, 1/9, 0)", "equivalent_wavevectors": 2, "frequency_cm-1": 26, "speed_km_per_s": 3.4, "lifetime_ps": 70, "percent_of_heat": 2.1}, {"branch": 1, "at": "q = (0, 1/9, 0)", "equivalent_wavevectors": 2, "frequency_cm-1": 21, "speed_km_per_s": 2.8, "lifetime_ps": 100, "percent_of_heat": 2.0}, {"branch": 3, "at": "q = (0, 1/9, 0)", "equivalent_wavevectors": 2, "frequency_cm-1": 41, "speed_km_per_s": 5.3, "lifetime_ps": 27, "percent_of_heat": 1.9}, {"branch": 1, "at": "q = (1/11, 0, 0)", "equivalent_wavevectors": 2, "frequency_cm-1": 16, "speed_km_per_s": 2.7, "lifetime_ps": 120, "percent_of_heat": 1.9}, {"branch": 2, "at": "q = (1/11, 1/9, 0)", "equivalent_wavevectors": 2, "frequency_cm-1": 22, "speed_km_per_s": 2.7, "lifetime_ps": 86, "percent_of_heat": 1.6}], "heat_capacity_weighted_anharmonic_linewidth_percent_of_frequency": 2.0, "cubic_forces_at_classical_thermal_displacements_percent_of_harmonic": 16, "four_phonon_percent_of_heat_carrying_phonons_scattering": 8, "tunnelling_percent_of_conductivity": 5}, "ground_state": {"method": "r²SCAN", "program": "dft", "energy_above_hull_meV_per_atom": 0, "magnetic_order": "antiferromagnetic"}, "notes_on_the_results": {"notes": ["The direction of the lowest principal value lies 17° from the normal to a and b.", "The conductivity would be 9% higher without four-phonon scattering, and unchanged in the relaxation-time approximation.", "Our own correction for the longest sound waves, which phono3py's mesh samples poorly, gives 13% of the conductivity.", "Tunnelling isn't calculated again for the mean values without four-phonon scattering, with one isotope of each element and in grains, but is held at 0.29 W/(m K).", "By the fitted force constants, the lowest optical mode at Γ is 97 cm⁻¹, moving the atoms mostly along b, with 40% of its kinetic energy on Zn, 36% on O (16% on O4 and 16% on O1) and 24% on As; and the lowest mode of the waves that double the cell, at q = (0, 0, 1/2), is 49 cm⁻¹, with 34% of its kinetic energy on Zn, 29% on As, 22% on O and 16% on Cu.", "A separate calculation of its harmonic spectrum, by frozen waves, found no imaginary mode at its own wavevectors.", "The remaining notes are on the crystal's structure and ground state.", "Without a U, the gap in r²SCAN of a compound with moments on an open d shell can be several times too narrow."]}, "run_times": {"this_property": ["Drawing of randomly displaced supercells: 2 s on 4 vCPUs (AMD EPYC).", "r²SCAN single point, 74 runs (spin-polarised): from 23 s (78 atoms, 2×2×2 k-mesh) to 2.2 min (130 atoms, 12 k-points) on 16 vCPUs (AMD EPYC), summing to 74 min.", "PBEsol+U single point, 3 runs (26 atoms, spin-polarised): from 7 s (36 k-points) to 25 s (144 k-points) on 16 vCPUs (AMD EPYC), summing to 43 s.", "PBEsol+U search for the lowest filling of the orbitals (26 atoms, 12 k-points, spin-polarised, light settings): 19 s on 4 vCPUs (AMD EPYC).", "PBEsol+U relaxation (26 atoms, 36 k-points, spin-polarised, 6 steps): 11 s on 16 vCPUs (AMD EPYC).", "PBEsol+U single point with band energies, 3 runs (26 atoms, 144 k-points, spin-polarised): from 22 s (bands at 15 k-points) to 31 s (bands at 129 k-points) on 16 vCPUs (AMD EPYC), summing to 80 s.", "PBEsol+U DFPT permittivity and Born charges with their ground state (26 atoms, 60 k-points, 240-point k-mesh for the field's response in a reduced basis, spin-polarised): 7.9 min on 32 vCPUs (AMD EPYC).", "phono3py and FourPhonon, phonon Boltzmann transport with three-phonon scattering and randomly sampled four-phonon processes, after a fit of force constants to given forces (13 atoms, 693 three-phonon q-points): 8.0 min on 16 vCPUs (Intel Xeon).", "Together these used 27 vCPU-hours."]}}